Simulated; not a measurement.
{"formula": "SrCu3Sn4O12", "space_group": "Im-3", "property": "orbital make-up of the electronic states", "method": {"name": "r²SCAN, with Löwdin's projections of the states", "program": "our DFT code", "known_error": "In our tests on 61 crystals, our DFT code and VASP agreed within 0.05 eV on a centre and 1 point on a share nine times in ten, but another choice of orbitals often changes a share by 10 to 60% of itself, and typically moves a centre by 0.1 eV, or by 0.3 for an early metal's d and 0.7 for a metal's p."}, "notes": ["Our DFT code projects the states on free atoms' orbitals, made orthogonal by Löwdin's method, and our own script averages over energy, so counts and shares are approximate.", "A shell's centre is the mean energy of the middle 80% of its filled states, over all its element's atoms, and its marks are the means around their 10% and 90% points. Its count includes its share of the bonds, so a formally empty shell has one too.", "What a shell has below the lowest energy that is counted, as in the 2s bands of N, O and F, is left out, so its count can be short.", "Energies are from the valence-band top, and states are counted down to −12 eV, or −17 for Sn 5s. A shell may have gaps between its marks, so its centre is a mean and needn't be a level. Weight in a distant band can pull a mark far out, and the centre too.", "The shares of the highest filled and the lowest empty state are means over any states that are degenerate with them. Those within 0.3 eV can differ, since a flatter band nearby can outweigh that state.", "The rest of the states lies in shells that aren't named, such as most elements' outer s, or in no orbital, as between the atoms. At the lowest empty state it is so large that the named shells are a poor description. Most metals' empty p shells aren't projected on, so their neighbours' counts and shares take in part of that weight.", "The empty d shell of Sr is projected on for the shares, and not for the counts.", "The d shell of Sr is wide enough to take in part of the neighbours' states, so its weight in the filled states can be too high.", "These states are calculated without spin–orbit coupling, which would split Sn 5p.", "The remaining notes are on the crystal's structure and ground state.", "r²SCAN can choose the wrong magnetic order, or give one to a crystal that really has none."], "caution": "The crystal's structure or ground state is in some doubt; see the notes after the results.", "structure": {"cell": {"a": 7.695}, "sites": [["Sr", "2a", 0, 0, 0], ["Cu", "6b", 0, 0.5, 0.5], ["Sn", "8c", 0.25, 0.25, 0.25], ["O", "24g", 0, 0.1726, 0.3097]], "relaxed_in": "r²SCAN", "starting_structure": "a calculated one from the Materials Project"}, "values": {"filled_shells": {"Cu 3d": {"electrons_per_atom": 9.2, "centre_eV": -2.0, "lower_mark_eV": -4.4, "upper_mark_eV": -0.8}, "Sn 5s": {"electrons_per_atom": 0.6, "centre_eV": -7.35, "lower_mark_eV": -8.4, "upper_mark_eV": -4.4}, "Sn 5p": {"electrons_per_atom": 0.9, "centre_eV": -4.75, "lower_mark_eV": -6.5, "upper_mark_eV": -2.4}, "O 2p": {"electrons_per_atom": 5.1, "centre_eV": -3.12, "lower_mark_eV": -6.0, "upper_mark_eV": -1.1}}, "shares_within_0.3_eV_of_the_valence_band_top_percent": {"O 2p": 60, "Cu 3d": 33, "Sn 5p": 1, "the rest": 4}, "shares_within_0.3_eV_of_the_conduction_band_bottom_percent": {"Cu 3d": 60, "O 2p": 30, "Sn 5p": 2, "Sn 5s": 1, "Sr 4d": 1, "the rest": 6}, "shares_of_the_highest_filled_state_percent": {"O 2p": 63, "Cu 3d": 33, "Sr 4d": 1, "the rest": 4}, "shares_of_the_lowest_empty_state_percent": {"Sn 5s": 38, "O 2p": 9, "Cu 3d": 1, "the rest": 51}, "other_spins_edge_below_the_valence_band_top_eV": 0.46, "other_spins_edge_above_the_conduction_band_bottom_eV": 0.06, "top_and_bottom_have_opposite_spins": false}, "ground_state": {"method": "r²SCAN", "program": "our DFT code", "energy_above_hull_meV_per_atom": 23, "magnetic_order": "ferromagnetic"}, "notes_on_the_results": {"notes": ["The remaining notes are on the crystal's structure and ground state.", "Without a U, the gap in r²SCAN of a compound with moments on an open d shell can be several times too narrow."]}, "run_times": {"this_property": ["Our DFT code, r²SCAN single point with density of states, 2 runs (20 atoms, 5×5×5 k-mesh, 10×10×10 k-mesh for the density of states, spin-polarised): 22 to 26 s each on 16 vCPUs (AMD EPYC).", "Of these, the runs added for the analysis of the shells (methods run: r²SCAN) used 5.9 vCPU-minutes.", "Of these, the runs added for the analysis of the band edges (methods run: r²SCAN) used 6.9 vCPU-minutes.", "A calculation may also rest on runs that weren't added for it."]}}